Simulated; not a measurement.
{"title": "On GaF₃(01-12) at its fivefold site, AlCl(CH₃)₂ hands one Cl to one Ga atom that has 1 already, and leaves with one of the surface's halogen atoms", "sort": "barrier of a ligand exchange", "process": "A model of a step in thermal atomic layer etching. Materials and reagents are varied systematically, so this pair needn't be a known or workable etch.", "equation": "F* + AlCl(CH₃)₂ → Cl* + AlF(CH₃)₂", "notation": "A star marks what is bound to the surface. Each gas is the one written molecule, though some would condense or form dimers, as those of Al and Ga do strongly.", "surface": "GaF₃(01-12) at its fivefold site. The reacting atom is one of the top Ga atoms, chosen for its low coordination. Before any exchange it has 5 F as neighbours, of which no F is terminal. Only paths that hand the ligand to that atom were searched. It already carries 1 Cl in place of as many of the surface's F, in the lowest form that a search with the potential and DFT's relaxations found. That state may be metastable, since the learned potential met a form 0.21 eV below its own lowest, in which a ligand was no longer bonded to the reacting atom, and which DFT didn't calculate.", "series": [{"series": "On fluorides and fluorinated surfaces, AlCl(CH₃)₂ hands one Cl to a metal atom that has 1 already, and leaves with one of the surface's halogen atoms", "what_changes": "the surface", "here": "GaF₃(01-12) at its fivefold site"}, {"series": "On GaF₃(01-12) at its fivefold site, a reagent hands one Cl to one Ga atom that has 1 already, and leaves with one of the surface's halogen atoms", "what_changes": "the reagent", "here": "AlCl(CH₃)₂"}, {"series": "On GaF₃(01-12) at its fivefold site, AlCl(CH₃)₂ hands one Cl after another to one Ga atom", "what_changes": "the number that the atom has already", "here": 1}], "method": {"slab": "The slab was cut from the crystal, at r²SCAN+rVV10's lattice, as a stoichiometric and nonpolar one whose ending the learned potential PET-MAD chose. Both its sides were relaxed in r²SCAN+rVV10 before its lowest atoms were held. For this record DFT relaxed all but the 56 held atoms of the slab's 192 (Ga₄₈ClF₁₄₃), in a periodic cell of 14.21 by 14.21 Å at 86° (2.01 nm²) that is 27.5 Å high.", "dft": "Plane-wave PAW DFT, with a cutoff of 570 eV (around which the plane waves fade out), the Γ point alone, Gaussian smearing of 0.02 eV and a dipole correction. Each gas is one molecule in a box, at the same cutoff. Structures were converged on r²SCAN+rVV10's own forces, to 0.03 eV/Å unless a doubt says otherwise, by our optimiser, in which a learned potential only chooses the next point. Each energy is then a single point with a search for lower electronic states, magnetic ones included. The values in HSE06-D3(BJ), rev-vdW-DF2, RPBE and ωB97M-V are such single points on r²SCAN+rVV10's structures, and not those methods' own minima or saddles. RPBE has no dispersion term, so can put a state that dispersion binds, as it does a large adsorbed molecule, far too high.", "search": "Paths were searched with the potential PET-MAD (PET-MAD-S 1.6, learned from r²SCAN without spin), with D3(BJ) added. From 16 choices of reacting atoms it relaxed 202 poses with the bonds half made, tried to climb from 44 of them to saddles, and drove the bonds from 52 other starts, and found 7 paths, repeats included. The choices were of these sorts: Al goes to a terminal F that isn't bonded to that Ga atom; Al goes to a bridging F of the same Ga atom; Al goes to a bridging F that isn't bonded to that Ga atom. 5 of the lowest paths were then tried in DFT. The record gives one that runs downhill from the gas if there is one, and otherwise the lowest, preferring those without side reactions. A lower path, or another reaction altogether, may exist. Any barrier between the gas and the path's start wasn't searched for in DFT. Where a path's products lie above its saddle, it was ranked mostly by their energy in the potential.", "zero_point_terms": "They are harmonic, from the vibrations of 19 atoms at and around the reacting bonds, with all the others held.", "warnings": "The optimiser's points go through the program's interface for dynamics, which can warn of a trajectory's energy whenever the search jumps to an unrelated structure. A real change of electronic state at a given structure shows against its single point, and is then listed as a doubt."}, "known_errors": ["This sort missed our check against the temperatures at which chlorosilanes begin to exchange Cl for F on fluoride powders, which tests only an order. Over 14 cases, the path's highest point over the free reagent in r²SCAN+rVV10 put 16 of 22 like pairs (73%) in the measured order, where the mark was 75% and chance gives 50%. No other reagent or sort of surface was tested. Si(CH₃)₄, which doesn't react, lay above SiCl₄ on 5 of the 5 fluorides that have both values, where the mark was 5 of 6. No single step's measured barrier was found.", "A search with twice the effort and another seed led DFT to a highest saddle or a product over 0.1 eV lower in 8 of 28 repeated cases (by up to 1.19 eV), and to another sort of outcome in 3. On bare oxides alone, it found a lower one in 4 of 7. A finer k-mesh changed 14 cases' energies by 0.003 eV on average (0.4% of their mean size), and by at most 0.01.", "Molecules and crystals passed our check of the changes between like cases, against measured or tabulated enthalpies, which include the vibrations that these energies lack. r²SCAN+rVV10's mean errors, with their shares of the enthalpies' mean size, were 0.17 eV (5%) for 19 sublimations of halides, 0.10 eV (9%) for 13 gaseous dimers and adducts, 0.31 eV (33%) for 9 gas reactions that each exchange two to four F for Cl (half of it from InF₃ alone) and 0.33 eV (35%) for 4 reactions that form gaseous acetylacetonates. In the first two groups its values mostly lie above the enthalpies. On r²SCAN+rVV10's structures the four shares were 4, 8, 50 and 52% in HSE06-D3(BJ); 11, 10, 39 and 46% in rev-vdW-DF2; 43, 42, 41 and 53% in RPBE; 4, 5, 35 and 24% in ωB97M-V.", "Energies are electronic ones, extrapolated to no smearing, with no zero-point, thermal or entropy terms and no spin–orbit coupling. They hold for this slab and coverage, and the slab's size wasn't varied for this case.", "No deeper bound state was searched for in this case."], "doubts": ["Some of these results are doubtful; see the notes after them."], "reacting_bonds": {"site_and_mechanism": "Al goes to a terminal F that isn't bonded to that Ga atom", "bonds_to_form": ["Cl194–Ga44", "Al193–F182"], "bonds_to_break": ["Al193–Cl194"]}, "outcome": "No saddle was found on this path. The atoms were dragged into the product's bonding, and fell out of it when they were let go. So as far as it was followed, the step needs only the rise to the products apart. The rest of the way to the gas wasn't calculated.", "values": [{"quantity": "rise with no saddle, with further reactions", "definition": "The energy of the products apart less that of the path's start. r²SCAN+rVV10 found no saddle on the way. The other methods didn't test for one. It isn't that of the equation as written, since other bonds have changed too (in the surface after the step, Ga44–Cl192 parted; in the path's start, Ga44–Cl192 parted).", "eV": {"r²SCAN+rVV10": 1.81, "HSE06-D3(BJ)": 1.67, "rev-vdW-DF2": 1.44, "RPBE": 0.6, "ωB97M-V": 1.71}, "agreement": "The slab's 4 methods with dispersion span 0.37 eV, or 20% of r²SCAN+rVV10's value.", "zero_point_term_to_add_eV": {"r²SCAN+rVV10": -0.07}}, {"quantity": "reaction energy, with further reactions", "definition": "The energy of the products apart less that of the reactants apart. It's negative where the step releases energy. The surface after was relaxed from this path's end, and may not be in its lowest form. It isn't that of the equation as written, since other bonds have changed too (in the surface after the step, Ga44–Cl192 parted).", "eV": {"r²SCAN+rVV10": -0.59, "HSE06-D3(BJ)": -0.68, "rev-vdW-DF2": -0.64, "RPBE": -0.62, "ωB97M-V": -0.66}, "agreement": "The slab's 4 methods with dispersion agree on the sign, and span 0.09 eV, or 15% of r²SCAN+rVV10's value. RPBE, without dispersion, has the same sign as r²SCAN+rVV10.", "zero_point_term_to_add_eV": {"r²SCAN+rVV10": 0.0}}], "notes": ["Once the gas had left, the ligand moved to another atom, from Ga44 to Ga45.", "DFT also converged a saddle of a proposed path, at -2.27 eV from the reactants apart, which isn't on the path that is given."], "states": {"about": "All of these are r²SCAN+rVV10's, unless a key names another method. An atom's number is its place in the cell, and a bonded neighbour is any atom within about 1.3 times the sum of the covalent radii, which at a saddle can be a mere contact. Energies count from the surface before the step, with any arriving gas far away. A slab's gap and edges are those of the whole thin slab at its k-points, surface states and underside included, so they aren't the material's own. Where a molecule has no bound empty level, its LUMO is a state of its box. The dipole is the whole cell's, and is positive where its positive end is on top.", "in_order": [{"state": "the surface before the step", "is": "a minimum", "bonded_neighbours_Å": {"Ga44": "F172 1.86, F175 1.88, F96 1.88, F173 1.91, F171 1.92, Cl192 2.53", "F182": "Ga45 1.74"}, "bader_charges_e": {"Ga44": 2.17, "F182": -0.72}, "gap_eV": {"r²SCAN+rVV10": 4.18, "HSE06-D3(BJ)": 5.29}, "band_edges_from_the_vacuum_eV": {"r²SCAN+rVV10": {"highest_filled": -9.69, "lowest_empty": -5.51}, "HSE06-D3(BJ)": {"highest_filled": -10.44, "lowest_empty": -5.14}}, "dipole_e_Å": 0.33}, {"state": "the arriving gas", "is": "a molecule of AlC₂H₆Cl", "lengths_Å": {"Al193–Cl194": 2.11}, "bonded_neighbours_Å": {"Al193": "C199 1.94, C195 1.94, Cl194 2.11", "Cl194": "Al193 2.11"}, "bader_charges_e": {"Al193": 2.36, "Cl194": -0.85}, "homo_lumo_gap_eV": {"r²SCAN+rVV10": 5.82, "HSE06-D3(BJ)": 6.49}}, {"state": "the path's start", "is": "a minimum", "energy_eV": -2.4, "lengths_Å": {"Cl194–Ga44": 2.29, "Al193–F182": 1.82, "Al193–Cl194": 2.34}, "bonded_neighbours_Å": {"Ga44": "F96 1.88, F172 1.88, F171 1.89, F175 1.93, F173 1.93, Cl194 2.29", "F182": "Al193 1.82, Ga45 1.86", "Al193": "F182 1.82, C195 1.93, C199 1.94, Cl194 2.34", "Cl194": "Ga44 2.29, Al193 2.34"}, "bader_charges_e": {"Ga44": 2.16, "F182": -0.84, "Al193": 2.42, "Cl194": -0.7, "sum over the atoms from the gas": 0.23}, "gap_eV": {"r²SCAN+rVV10": 2.02, "HSE06-D3(BJ)": 3.03}, "dipole_e_Å": 0.57, "other_bonds_since_the_reactants": "Ga44–Cl192 parted"}, {"state": "the path's end", "is": "no minimum, but the point to which the atoms were dragged", "energy_eV": -0.62, "lengths_Å": {"Cl194–Ga44": 2.51, "Al193–F182": 1.67, "Al193–Cl194": 3.73}, "other_bonds_since_the_reactants": "Ga45–Cl194 formed, and Ga44–Cl192 and Ga45–F182 parted"}, {"state": "the surface after the step", "is": "a minimum", "lengths_Å": {"Cl194–Ga44": 3.87}, "bonded_neighbours_Å": {"Ga44": "F173 1.83, F96 1.84, F172 1.84, F171 1.85, F175 1.85", "Cl194": "Ga45 2.14"}, "bader_charges_e": {"Ga44": 2.22, "Cl194": -0.56}, "gap_eV": {"r²SCAN+rVV10": 3.33, "HSE06-D3(BJ)": 4.39}, "band_edges_from_the_vacuum_eV": {"r²SCAN+rVV10": {"highest_filled": -8.96, "lowest_empty": -5.62}, "HSE06-D3(BJ)": {"highest_filled": -9.64, "lowest_empty": -5.25}}, "dipole_e_Å": 0.16, "other_bonds_since_the_reactants": "Ga45–Cl194 formed, and Ga44–Cl192 parted"}, {"state": "the leaving gas", "is": "a molecule of AlC₂H₆F", "lengths_Å": {"Al193–F182": 1.66}, "bonded_neighbours_Å": {"F182": "Al193 1.66", "Al193": "F182 1.66, C199 1.94, C195 1.94"}, "bader_charges_e": {"F182": -0.89, "Al193": 2.41}, "homo_lumo_gap_eV": {"r²SCAN+rVV10": 6.15, "HSE06-D3(BJ)": 6.69}}]}, "structures": {"about": "Positions in Å of the reacting groups and the atoms that hold them, with the vacuum along +z. The minima and saddles are r²SCAN+rVV10's. The slab is periodic in its plane, so two bonded atoms may be printed a cell apart.", "the path's start": "Ga44 1.24 7.72 14.99; Ga45 1.00 4.16 14.97; F96 -0.55 7.26 15.32; F171 3.03 8.10 14.52; F172 0.91 9.54 15.34; F173 0.74 8.06 13.15; F175 1.53 5.89 14.49; F182 0.59 4.62 16.72; Al193 1.29 5.37 18.22; Cl194 1.71 7.43 17.21; C195 -0.21 5.65 19.40; H196 -0.63 4.70 19.76; H197 0.06 6.23 20.29; H198 -1.02 6.20 18.90; C199 3.01 4.55 18.54; H200 3.29 4.59 19.59; H201 3.02 3.49 18.25; H202 3.82 5.04 17.98", "the surface after the step": "Ga44 1.17 7.78 14.67; Ga45 0.97 4.22 15.15; F96 -0.48 7.34 15.36; F171 2.97 8.10 14.45; F172 1.01 9.45 15.43; F173 0.60 8.19 12.99; F175 1.55 5.98 14.47; Cl194 0.56 4.86 17.15"}, "notes_on_the_results": {"doubts": ["By the path's start, Ga44–Cl192 parted too. The equation doesn't show that, and the energies include it.", "The path starts where Ga44–Cl192 parted already. No path up to there was converged, so a higher saddle may come first."]}, "run_times": ["search for low forms with the learned potential PET-MAD and D3(BJ), 2 runs (192 atoms): 2,351 to 2,413 s each on 16 vCPUs (AMD EPYC).", "r²SCAN+rVV10 relaxation, with the learned potential PET-MAD choosing the steps, 10 runs (192 to 202 atoms): 59 to 379 s each on 16 vCPUs (AMD EPYC, AMD EPYC 9755).", "r²SCAN+rVV10 single point, with a search for lower electronic states, 12 runs (192 to 202 atoms): 106 to 330 s each on 16 vCPUs (AMD EPYC, AMD EPYC 9755, Intel Xeon 6975P-C, Intel Xeon Platinum 8488C).", "search for a molecule's low forms with the learned potential OrbMol-v2, 2 runs (10 atoms): 18 to 21 s each on 8 vCPUs (AMD EPYC).", "search for the step's paths with the learned potential PET-MAD and D3(BJ) (202 atoms): 11,067 s on 16 vCPUs (Intel Xeon).", "r²SCAN+rVV10 relaxation of a molecule in the DFT code, with the learned potential PET-MAD choosing the steps, 3 runs (10 atoms): 19 to 32 s each on 8 vCPUs (AMD EPYC, AMD EPYC 9755).", "r²SCAN+rVV10 single point of a molecule in the DFT code, with a search for lower electronic states, 5 runs (10 atoms): 26 to 54 s each on 8 vCPUs (AMD EPYC, AMD EPYC 9755).", "r²SCAN+rVV10 search for saddles and their ends in the DFT code, with the learned potential PET-MAD choosing the steps (202 atoms): 4,325 s on 16 vCPUs (AMD EPYC).", "rev-vdW-DF2 single point of a molecule in the DFT code, with a search for lower electronic states, 4 runs (10 atoms): 18 to 42 s each on 8 vCPUs (AMD EPYC, AMD EPYC 9755).", "RPBE single point of a molecule in the DFT code, with a search for lower electronic states, 4 runs (10 atoms): 11 to 19 s each on 8 vCPUs (AMD EPYC, AMD EPYC 9755).", "HSE06-D3(BJ) single point of a molecule in the DFT code, with a search for lower electronic states, 4 runs (10 atoms): 29 to 43 s each on 8 vCPUs (AMD EPYC, AMD EPYC 9755).", "ωB97M-V single point of a molecule in the DFT code, with a search for lower electronic states, 2 runs (10 atoms): 50 to 150 s each on 8 vCPUs (AMD EPYC, AMD EPYC 9755).", "rev-vdW-DF2 single point, with a search for lower electronic states, 4 runs (192 atoms): 71 to 125 s each on 16 vCPUs (AMD EPYC, Intel Xeon).", "RPBE single point, with a search for lower electronic states, 4 runs (192 atoms): 50 to 82 s each on 16 vCPUs (AMD EPYC).", "HSE06-D3(BJ) single point, with a search for lower electronic states (192 atoms): 22 s on one H100.", "ωB97M-V single point, with a search for lower electronic states (192 atoms): 64 s on one H100.", "rev-vdW-DF2 single points on 2 structures in the DFT code, with a search for lower electronic states (202 atoms): 381 s on 16 vCPUs (AMD EPYC 9755).", "RPBE single points on 2 structures in the DFT code, with a search for lower electronic states (202 atoms): 254 s on 16 vCPUs (Intel Xeon 6975P-C).", "HSE06-D3(BJ) single points on 2 structures in the DFT code, with a search for lower electronic states (202 atoms): 45 s on one H100.", "ωB97M-V single points on 2 structures in the DFT code, with a search for lower electronic states (202 atoms): 134 s on one H100.", "r²SCAN+rVV10 force constants by finite differences in the DFT code, 3 runs (192 to 202 atoms): 1,887 to 4,750 s each on 16 vCPUs (AMD EPYC 9755).", "r²SCAN+rVV10 force constants by finite differences in the DFT code, 2 runs (10 atoms): 241 to 523 s each on 8 vCPUs (AMD EPYC, AMD EPYC 9755).", "HSE06-D3(BJ) single point, with a search for lower electronic states, 3 runs (192 atoms): 20 to 22 s each on one H200.", "ωB97M-V single point, with a search for lower electronic states, 3 runs (192 atoms): 55 to 58 s each on one H200.", "r²SCAN+rVV10 relaxation of a molecule in the DFT code, with the learned potential OrbMol-v2 choosing the steps, 2 runs (10 atoms): 19 to 28 s each on 16 vCPUs (AMD EPYC).", "a run of the DFT code that needed more memory, 2 runs (10 atoms): 33 to 49 s each on 8 vCPUs (AMD EPYC).", "ωB97M-V single point of a molecule in the DFT code, with a search for lower electronic states, 2 runs (10 atoms): 17 to 19 s each on one H200."]}